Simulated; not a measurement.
{"material": "amorphous SiO₂/largely crystalline HfO₂ with an oxide layer of Ra", "family": "dipole layers between amorphous silica and largely crystalline hafnia", "design": {"dopant": "Ra", "codopant": null, "share": 50}, "added_cations_1e14_per_cm2": {"Ra": 7.26}, "method": "Learned potentials made this structure. NEP89 quenched the two films, and PET-MAD relaxed them, and then, with every mass set to 25 u, melted the middle of the stack at 5000 K, held it at 3200 K for 4.5 ps, cooled it to 1400 K in 9 ps and then to 100 K, and relaxed it. r²SCAN at 500 eV (PAW, Γ point, dipole correction) then relaxed it for up to 12 steps, towards 0.12 eV/Å. Atoms tagged 0 stayed where the potentials put them, and those tagged 2 moved as one body. The undoped stacks' and crystalline oxides' values were calculated beforehand in the DFT code, with the same PAW files. A threshold shift is the vacuum step of a blank, which is the same stack with a layer of HfO₂, less this stack's.", "check_against_measurements": "This method missed its check: for six elements, differences between mean shifts were 0.32 V off, where 0.25 was allowed and predicting no change gives 0.44. That supports a large change's direction, and not its size. The other quantities are unchecked. No measured shift was compared for Ra.", "limits": "There is no silicon channel, gate metal or fixed charge, and the layer was put at the interface by hand. The potentials have no explicit long-range electrostatics. PET-MAD's energies favour large dipoles more than r²SCAN's do, so it probably exaggerates differences between layers. The slab's free faces can set its gap. The melt's height is fixed by an assumed volume for each oxide, which the added thickness mostly repeats.", "note": "This is one small glass. Its step scatters from glass to glass by 0.6 to 1.2 V, depending on the layer, so only the mean of many is a prediction. A state's shares are as the DFT code divides it among the atoms, and another division would give other shares.", "zero_of_the_shifts": "The blank only adds HfO₂ to HfO₂, which should shift nothing, yet its vacuum step lies 0.26 ± 0.05 V from that of the stack with no layer, for an unknown cause. So the zero of these shifts is unsure by about that much, and those from the blank were mostly more negative than the measured ones.", "threshold_shift_of_all_cells_V": {"mean": -1.057, "standard_error": 0.083, "cells": 127, "mean_from_the_stack_with_no_layer": -0.793}, "r2SCAN": {"vacuum_step_hafnia_less_silica_eV": -1.327, "slab_gap_eV": 3.931, "highest_filled_state_shares": {"Si": 0.04, "O": 0.94, "Hf": 0.0, "Ra": 0.02}, "lowest_empty_state_shares": {"Si": 0.05, "O": 0.62, "Hf": 0.09, "Ra": 0.24}, "threshold_shift_V": -0.978, "largest_force_left_eV_per_angstrom": 0.082, "dopants": {"Ra": {"effective_coordination_number": 5.66, "oxygen_bond_angstrom": 2.792, "share_of_its_oxygens_on_Si": 0.56, "share_of_its_oxygens_on_Hf": 0.58}}, "Si_O_Si_bridges": 41, "oxygens_on_one_Si": 14, "O_O_bonds": 0}, "structure_from_the_learned_potentials": {"cell_angstrom": [10.5, 10.5, 30.0], "elements": "Si O Si Si Si O O Si O O Si O O O O O Si O Si O O O O Si O Si Si O O O O Si O O O Si Si Si O O O Si Si Si Si O Si O O O O O O Si O O Si O O O O O O O O O Si O O Si O O Hf Hf O O O O Hf O Hf O O O O O O O Hf O O O O Hf Hf O O O Hf Hf O O Hf Hf O O O Hf O O O O O O O Hf Hf O Hf O O O O O O O O Hf O Hf O Hf Hf O O Hf O Hf O Hf O Hf Hf O Ra O O O O Ra Ra Ra O Ra O O O Ra Ra Ra", "tags": "0001010000011000011101010110001101000011101101101010110000110100111010112122212111221112112122221221222122112211222122111122111212112112212211111111111111111111", "positions_angstrom": [[4.517, 4.554, 6.112], [3.075, 4.313, 6.805], [4.161, 9.939, 6.129], [7.028, 8.872, 12.216], [8.043, 7.101, 6.194], [4.235, 0.676, 10.143], [4.951, 3.144, 5.455], [3.866, 0.668, 8.61], [1.1, 3.578, 8.472], [8.564, 9.489, 8.56], [5.426, 1.963, 6.472], [9.415, 7.087, 9.826], [0.284, 8.941, 10.213], [9.339, 2.092, 8.2], [1.422, 2.11, 6.364], [8.844, 5.83, 5.598], [1.598, 0.598, 6.945], [6.461, 2.842, 12.735], [6.036, 4.304, 13.284], [9.124, 2.073, 12.329], [9.036, 8.365, 6.256], [9.066, 4.788, 12.577], [6.899, 2.22, 7.038], [9.821, 3.461, 11.972], [2.257, 0.732, 8.423], [2.426, 5.889, 10.638], [9.144, 8.74, 9.869], [7.51, 6.721, 7.692], [4.508, 1.939, 7.826], [8.569, 0.456, 6.303], [0.766, 3.485, 12.779], [10.482, 0.631, 15.381], [5.689, 4.797, 7.218], [7.218, 4.739, 14.38], [2.621, 10.382, 5.909], [6.006, 6.187, 7.991], [9.541, 4.578, 6.313], [8.461, 1.982, 6.818], [1.14, 6.626, 11.557], [5.805, 6.072, 9.589], [9.218, 0.219, 14.461], [9.264, 9.726, 7.093], [5.356, 6.568, 11.04], [8.84, 4.897, 14.192], [1.624, 3.633, 6.919], [3.739, 6.758, 11.123], [0.522, 7.291, 10.145], [5.227, 0.574, 5.657], [9.599, 3.537, 14.811], [0.638, 4.596, 6.054], [1.723, 4.12, 15.259], [5.017, 7.252, 7.27], [0.907, 9.827, 15.736], [2.483, 9.42, 15.246], [9.304, 4.631, 7.947], [4.519, 5.859, 5.12], [5.155, 7.275, 5.643], [0.322, 10.137, 7.138], [0.98, 1.657, 14.601], [5.105, 6.67, 16.003], [6.736, 7.377, 5.26], [1.705, 6.563, 9.28], [4.384, 8.617, 5.222], [4.37, 9.854, 7.768], [8.295, 9.143, 11.187], [9.904, 3.662, 10.404], [0.709, 3.254, 14.415], [8.979, 3.137, 5.797], [2.696, 4.383, 10.909], [10.008, 3.449, 8.832], [9.981, 1.366, 16.729], [5.849, 5.48, 12.157], [3.635, 2.913, 23.359], [1.82, 6.854, 20.712], [8.878, 1.502, 22.874], [3.637, 1.541, 24.834], [1.888, 4.031, 23.057], [3.7, 2.73, 21.281], [0.136, 2.917, 23.355], [7.227, 2.61, 21.22], [5.17, 1.012, 20.714], [3.652, 7.965, 21.2], [5.384, 1.503, 22.873], [3.633, 6.801, 24.804], [2.306, 7.313, 18.792], [0.149, 7.998, 21.185], [7.426, 10.17, 17.575], [1.89, 9.288, 23.045], [5.157, 6.713, 20.772], [2.379, 8.856, 13.768], [7.136, 4.362, 24.878], [3.574, 4.843, 17.779], [3.632, 4.359, 24.88], [0.139, 8.171, 23.326], [5.384, 5.509, 24.443], [8.884, 4.028, 23.063], [7.149, 3.346, 17.391], [3.642, 9.597, 24.864], [8.888, 0.247, 24.451], [6.961, 9.128, 19.336], [5.384, 4.029, 23.067], [0.138, 4.362, 24.872], [7.138, 8.168, 23.33], [8.008, 1.499, 17.117], [0.135, 6.801, 24.797], [5.381, 6.756, 22.851], [3.29, 0.321, 20.756], [9.085, 6.765, 20.539], [5.393, 9.286, 23.048], [1.888, 6.761, 22.847], [9.422, 6.139, 14.98], [8.561, 7.839, 18.949], [7.133, 1.543, 24.835], [0.14, 9.599, 24.864], [0.138, 1.542, 24.824], [9.088, 1.246, 20.803], [3.64, 8.169, 23.327], [7.133, 6.802, 24.806], [7.147, 3.57, 19.486], [5.293, 2.403, 19.21], [7.48, 8.127, 13.549], [8.664, 2.102, 19.018], [8.88, 6.758, 22.848], [7.142, 9.598, 24.869], [8.372, 5.12, 19.49], [3.372, 5.471, 20.713], [0.33, 0.403, 20.182], [1.887, 5.509, 24.436], [0.32, 5.669, 20.155], [7.133, 2.915, 23.36], [0.044, 2.716, 21.263], [7.648, 1.366, 13.451], [8.885, 5.509, 24.438], [6.936, 1.458, 15.334], [5.225, 10.118, 19.256], [5.391, 0.247, 24.452], [1.892, 1.505, 22.872], [3.868, 3.888, 19.624], [8.888, 9.286, 23.046], [1.891, 0.247, 24.449], [5.683, 4.939, 19.851], [1.785, 1.671, 20.824], [3.882, 6.797, 17.559], [5.391, 7.457, 18.775], [5.857, 9.262, 15.442], [3.493, 0.14, 15.591], [7.406, 0.023, 20.661], [5.911, 8.04, 11.403], [6.572, 10.377, 12.71], [3.389, 2.066, 11.867], [3.044, 6.174, 14.045], [0.359, 4.138, 18.058], [7.01, 7.691, 21.048], [4.399, 2.699, 16.205], [4.637, 4.108, 14.036], [2.235, 2.692, 19.088], [2.902, 8.178, 16.274], [10.134, 8.234, 13.465], [7.472, 6.102, 16.978], [2.37, 9.86, 18.539]]}, "structure_after_r2SCAN": {"cell_angstrom": [10.5, 10.5, 30.0], "elements": "Si O Si Si Si O O Si O O Si O O O O O Si O Si O O O O Si O Si Si O O O O Si O O O Si Si Si O O O Si Si Si Si O Si O O O O O O Si O O Si O O O O O O O O O Si O O Si O O Hf Hf O O O O Hf O Hf O O O O O O O Hf O O O O Hf Hf O O O Hf Hf O O Hf Hf O O O Hf O O O O O O O Hf Hf O Hf O O O O O O O O Hf O Hf O Hf Hf O O Hf O Hf O Hf O Hf Hf O Ra O O O O Ra Ra Ra O Ra O O O Ra Ra Ra", "tags": "0001010000011000011101010110001101000011101101101010110000110100111010112122212111221112112122221221222122112211222122111122111212112112212211111111111111111111", "positions_angstrom": [[4.517, 4.554, 6.112], [3.075, 4.313, 6.805], [4.161, 9.939, 6.129], [6.802, 8.939, 12.136], [8.043, 7.101, 6.194], [4.212, 0.686, 10.139], [4.951, 3.144, 5.455], [3.866, 0.668, 8.61], [1.1, 3.578, 8.472], [8.564, 9.489, 8.56], [5.426, 1.963, 6.472], [9.274, 7.102, 9.844], [0.167, 8.934, 10.273], [9.339, 2.092, 8.2], [1.422, 2.11, 6.364], [8.844, 5.83, 5.598], [1.598, 0.598, 6.945], [6.056, 2.898, 12.6], [5.672, 4.325, 13.254], [8.743, 2.302, 12.247], [9.036, 8.365, 6.256], [8.872, 4.984, 12.579], [6.899, 2.22, 7.038], [9.584, 3.622, 11.966], [2.257, 0.732, 8.423], [2.284, 5.905, 10.576], [9.037, 8.754, 9.908], [7.51, 6.721, 7.692], [4.508, 1.939, 7.826], [8.569, 0.456, 6.303], [0.498, 3.542, 12.823], [9.981, 0.735, 15.307], [5.689, 4.797, 7.218], [6.873, 4.754, 14.312], [2.621, 10.382, 5.909], [6.006, 6.187, 7.991], [9.541, 4.578, 6.313], [8.461, 1.982, 6.818], [1.01, 6.623, 11.538], [5.757, 6.04, 9.573], [8.893, 0.332, 14.194], [9.264, 9.726, 7.093], [5.19, 6.598, 10.972], [8.48, 5.016, 14.181], [1.624, 3.633, 6.919], [3.582, 6.83, 10.938], [0.381, 7.286, 10.153], [5.227, 0.574, 5.657], [9.26, 3.686, 14.817], [0.638, 4.596, 6.054], [1.372, 4.288, 15.279], [5.017, 7.252, 7.27], [0.388, 9.911, 15.652], [1.999, 9.492, 15.298], [9.304, 4.631, 7.947], [4.519, 5.859, 5.12], [5.155, 7.275, 5.643], [0.322, 10.137, 7.138], [0.59, 1.813, 14.782], [4.518, 6.835, 16.053], [6.736, 7.377, 5.26], [1.508, 6.552, 9.233], [4.384, 8.617, 5.222], [4.37, 9.854, 7.768], [8.157, 9.17, 11.19], [9.857, 3.74, 10.393], [0.361, 3.392, 14.462], [8.979, 3.137, 5.797], [2.579, 4.419, 10.894], [10.008, 3.449, 8.832], [9.286, 1.331, 16.644], [5.53, 5.561, 12.174], [2.868, 2.987, 23.399], [1.091, 6.974, 20.717], [8.111, 1.576, 22.914], [2.87, 1.615, 24.874], [1.121, 4.105, 23.097], [2.922, 2.819, 21.327], [-0.631, 2.99, 23.394], [6.518, 2.722, 21.236], [4.351, 1.081, 20.733], [2.912, 8.047, 21.27], [4.616, 1.576, 22.913], [2.866, 6.875, 24.844], [1.683, 7.47, 18.861], [-0.611, 8.071, 21.239], [6.631, 10.28, 17.581], [1.123, 9.362, 23.085], [4.412, 6.796, 20.812], [2.074, 8.941, 13.81], [6.368, 4.435, 24.918], [2.935, 4.976, 17.848], [2.865, 4.433, 24.919], [-0.628, 8.245, 23.365], [4.616, 5.583, 24.483], [8.117, 4.102, 23.102], [6.385, 3.373, 17.376], [2.874, 9.671, 24.903], [8.121, 0.32, 24.491], [6.199, 9.211, 19.351], [4.616, 4.103, 23.107], [-0.63, 4.435, 24.912], [6.371, 8.242, 23.37], [7.328, 1.557, 17.094], [-0.632, 6.875, 24.837], [4.614, 6.83, 22.891], [2.48, 0.416, 20.747], [8.346, 6.852, 20.534], [4.626, 9.36, 23.088], [1.121, 6.835, 22.887], [8.928, 6.269, 15.037], [7.846, 7.951, 18.974], [6.366, 1.617, 24.875], [-0.627, 9.672, 24.903], [-0.63, 1.616, 24.864], [8.312, 1.362, 20.822], [2.872, 8.242, 23.367], [6.366, 6.875, 24.846], [6.394, 3.644, 19.468], [4.524, 2.479, 19.243], [7.162, 8.214, 13.5], [7.956, 2.204, 19.006], [8.113, 6.831, 22.888], [6.375, 9.672, 24.909], [7.613, 5.206, 19.477], [2.597, 5.559, 20.761], [-0.452, 0.513, 20.226], [1.12, 5.583, 24.476], [-0.412, 5.825, 20.071], [6.366, 2.989, 23.4], [-0.72, 2.822, 21.313], [7.292, 1.453, 13.316], [8.118, 5.583, 24.478], [6.554, 1.476, 15.198], [4.453, 10.16, 19.354], [4.623, 0.321, 24.492], [1.124, 1.578, 22.912], [3.113, 3.989, 19.659], [8.121, 9.36, 23.086], [1.124, 0.321, 24.489], [4.944, 4.982, 20.001], [1.011, 1.782, 20.846], [3.243, 6.928, 17.591], [4.732, 7.521, 18.847], [5.351, 9.374, 15.243], [2.988, 0.191, 15.733], [6.701, 0.091, 20.67], [5.768, 8.077, 11.251], [6.285, 10.441, 12.538], [3.226, 2.11, 11.84], [2.753, 6.25, 13.942], [-0.425, 4.198, 18.066], [6.263, 7.79, 21.108], [3.7, 2.818, 16.239], [4.282, 4.12, 14.011], [1.476, 2.796, 19.118], [2.236, 8.241, 16.342], [9.836, 8.248, 13.465], [6.874, 6.208, 16.95], [1.476, 10.006, 18.467]]}, "run_times": ["melt and quench of 2 cells with the learned potential PET-MAD, 64 runs (160 atoms): 1,939 to 7,159 s each on 4 vCPUs (AMD EPYC, Intel Xeon).", "r²SCAN relaxation, 127 runs (160 atoms): 325 to 2,593 s each on 16 vCPUs (AMD EPYC, Intel Xeon).", "HSE06 single point, 4 runs (160 atoms): 514 to 801 s each on 16 vCPUs (AMD EPYC, Intel Xeon)."]}